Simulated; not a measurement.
{"formula": "Ac(NO3)2Br", "space_group": "C2/c", "property": "electric field gradients and quadrupole couplings", "method": {"name": "r²SCAN", "program": "dft", "known_error": "In our tests on 74 crystals, 83 quadrupole couplings of various elements lay typically 10% from the measured ones, and within 25% four times in five, though small ones can be far off."}, "notes": ["The gradients are for atoms at rest. Vzz is the tensor's principal value of largest size. A coupling is the size of eQVzz/h, for the isotope's tabulated quadrupole moment Q (Stone, IAEA, INDC(NDS)-0833, 2021). A site's number counts its element's sites in the structure's order.", "We haven't compared a gradient at Ac with measurement, so the known error doesn't cover it.", "The values leave out spin–orbit coupling.", "The remaining notes are on the crystal's structure and ground state.", "The gap in r²SCAN is typically 20 to 30% too narrow, by our tests.", "With spin–orbit coupling a gap in r²SCAN is usually too narrow, so it needn't be nearer the real one than the gap without."], "caution": "Some of these results are doubtful; see the notes after them.", "structure": {"cell": {"a": 6.244, "b": 11.637, "c": 8.845, "beta": 95.24}, "sites": [["Ac", "4e", 0, 0.0899, 0.25], ["N", "8f", 0.2467, 0.3692, 0.3476], ["Br", "4e", 0, 0.6286, 0.25], ["O", "8f", 0.1323, 0.2904, 0.3843], ["O", "8f", 0.1538, 0.0667, 0.5508], ["O", "8f", 0.2287, 0.1077, 0.7871]], "relaxed_in": "r²SCAN", "starting_structure": "a calculated one from the Alexandria database"}, "values": {"sites": {"Ac": {"Vzz_1e21_V_per_m2": 25.9, "asymmetry": 0.47}, "N": {"Vzz_1e21_V_per_m2": -1.14, "asymmetry": 0.68, "isotope": "14N", "quadrupole_coupling_size_MHz": 0.563, "highest_NQR_line_MHz": 0.518}, "Br": {"Vzz_1e21_V_per_m2": 17.0, "asymmetry": 0.03, "Vzz_axis": "towards a neighbouring Ac", "isotope": "79Br", "quadrupole_coupling_size_MHz": 127, "highest_NQR_line_MHz": 63.3}, "O1": {"Vzz_1e21_V_per_m2": 20.6, "asymmetry": 0.95, "isotope": "17O", "quadrupole_coupling_size_MHz": 12.8, "highest_NQR_line_MHz": 3.41}, "O2": {"Vzz_1e21_V_per_m2": 22.1, "asymmetry": 0.5, "isotope": "17O", "quadrupole_coupling_size_MHz": 13.7, "highest_NQR_line_MHz": 3.93}, "O3": {"Vzz_1e21_V_per_m2": 20.8, "asymmetry": 0.81, "isotope": "17O", "quadrupole_coupling_size_MHz": 12.9, "highest_NQR_line_MHz": 3.51}}}, "ground_state": {"method": "r²SCAN", "program": "dft", "energy_above_hull_meV_per_atom": 16, "magnetic_order": "none"}, "notes_on_the_results": {"notes": ["By Löwdin's projections, Br's p orbital along the axis of Vzz holds 1.71 electrons, and the two across it 1.87 each on average. These counts move charge from anions to cations, so they compare only between sites with like neighbours, and to about 0.03 electron. In our tests an imbalance of under 0.2 electron followed the gradient poorly.", "Where the asymmetry is near 1, Vzz's sign and axis say little."]}, "run_times": {"this_property": ["r²SCAN single point with electric field gradients (20 atoms, 144 k-points): 16 s on 16 vCPUs (Intel Xeon).", "r²SCAN single point (20 atoms, 144 k-points): 24 s on 16 vCPUs (Intel Xeon).", "Together these used 11 vCPU-minutes."]}}